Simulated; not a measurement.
{"series": "Scattering at the faces of W (bcc), with a thin quenched layer of SiO2 with about 4 more O atoms on each nm²", "what_changes": "the face", "about": "These values are gathered from the members' own records, and the series may have further members that aren't given here. A pair of members is compared in the methods that have both. The methods disagree on it if two put it in opposite orders, each by more than any stated margin, and it's otherwise too close to tell if one is within that margin. Signs are counted likewise. A percentage is null where the mean size is within the margin. Agreement between methods doesn't show that they're right.", "quantities": [{"quantity": "drift_lost", "methods_and_checks": ["Plane-wave PAW DFT in the DFT code gave the probabilities with which the face reflects each Bloch state at the Fermi level of a half-infinite crystal into each other one. Boltzmann's equation then gave what that costs a current along the face, with the crystal's own band velocities and one mean free path for all states. Nothing is fitted. Structures were relaxed in r²SCAN (with rVV10 under a sheet), in cells about 1 nm wide, but for steps and ordered layers. A learned potential first relaxed any defects and roughness, and annealed or melted any cover that was laid at random, which may have ordered. All methods share those structures. Faces and their endings were chosen by their geometry, and not by their energies. drift_lost is 0 for a face that keeps every electron's velocity along it, and 1 for a diffuse one, and it passes 1 where electrons are turned back. One minus it is the specularity that gives a thick film the same resistivity under Fuchs' boundary condition on this crystal's own Fermi surface. That isn't the one that the free-electron formula would fit, nor the share that keeps its wavevector. The added resistivity times the thickness is for one such face on a film that is much thicker than the mean free path, and doesn't depend on that path. Both are means over the current's directions in the face, unless one is named. A point defect's cross-section is the rise in drift_lost over the flat bare face's, times the area for each defect. The atoms are frozen. Left out are roughness on scales beyond the cell, any conduction by surface states or by a covering layer itself, collisions while an electron lingers at the face, and a thin film's own quantised bands. This method missed its lab check. The main method differed from 14 measured rises in resistivity of thin single-crystal films, of 6 elemental metals, by a factor of 1.8 on average (all too low), with a guessed roughness or cover and the other face diffuse. In the one magnet it was over fourfold too low. It differed from 12 measured effects of covering or roughening a face by a factor of 2.0 on average, and on differences between one metal's covers did hardly better than predicting none. Nearly all of those measurements are from one laboratory. No compound has a firm check. Earlier calculations of scattering at faces missed too. For adsorbates in eight small cells, a cutoff of 570 eV, a thicker slab and a denser self-consistent mesh each moved drift_lost by at most 1.5%, four times the summed k-points by at most 3% (but one bare face's by 7%), and a deeper and finer relaxation by at most 6%. Cells 1.5 times as wide moved it by at most 3% for four rough faces and by +13% for an oxidised one, and raised four lone adsorbates' cross-sections by 0 to 23%. A smearing of 0.2 eV can itself change a face's reflections. Quantum wave packets, in tight-binding models fitted to DFT, were run on wide unrelaxed films 4 to 10 nm thick, with a lifetime of 15 fs. Their rise over the bulk's resistivity was the following multiple of this model's for the same finite film: 1.07 to 1.4 for rough Cu(111) and Cu(100), 1.4 to 1.6 for rough Rh(111), 1.6 to 2.4 for rough Mo(100), 0.8 to 0.9 for flat Cu(111), 1.2 to 1.3 for flat Rh(111), and 1.6 to 1.9 for flat Mo(100). On flat Cu(100) they gave a rise of 2 to 4%, where this model gives under 0.5%."], "members": [{"member": "W(110)", "r²SCAN": 0.621, "PBEsol": 0.649, "LAK": 0.618, "PBEsol+SOC": 0.654}, {"member": "W(100)"}]}, {"quantity": "one face's added resistivity times the film's thickness, in µΩ cm nm", "methods_and_checks": ["Plane-wave PAW DFT in the DFT code gave the probabilities with which the face reflects each Bloch state at the Fermi level of a half-infinite crystal into each other one. Boltzmann's equation then gave what that costs a current along the face, with the crystal's own band velocities and one mean free path for all states. Nothing is fitted. Structures were relaxed in r²SCAN (with rVV10 under a sheet), in cells about 1 nm wide, but for steps and ordered layers. A learned potential first relaxed any defects and roughness, and annealed or melted any cover that was laid at random, which may have ordered. All methods share those structures. Faces and their endings were chosen by their geometry, and not by their energies. drift_lost is 0 for a face that keeps every electron's velocity along it, and 1 for a diffuse one, and it passes 1 where electrons are turned back. One minus it is the specularity that gives a thick film the same resistivity under Fuchs' boundary condition on this crystal's own Fermi surface. That isn't the one that the free-electron formula would fit, nor the share that keeps its wavevector. The added resistivity times the thickness is for one such face on a film that is much thicker than the mean free path, and doesn't depend on that path. Both are means over the current's directions in the face, unless one is named. A point defect's cross-section is the rise in drift_lost over the flat bare face's, times the area for each defect. The atoms are frozen. Left out are roughness on scales beyond the cell, any conduction by surface states or by a covering layer itself, collisions while an electron lingers at the face, and a thin film's own quantised bands. This method missed its lab check. The main method differed from 14 measured rises in resistivity of thin single-crystal films, of 6 elemental metals, by a factor of 1.8 on average (all too low), with a guessed roughness or cover and the other face diffuse. In the one magnet it was over fourfold too low. It differed from 12 measured effects of covering or roughening a face by a factor of 2.0 on average, and on differences between one metal's covers did hardly better than predicting none. Nearly all of those measurements are from one laboratory. No compound has a firm check. Earlier calculations of scattering at faces missed too. For adsorbates in eight small cells, a cutoff of 570 eV, a thicker slab and a denser self-consistent mesh each moved drift_lost by at most 1.5%, four times the summed k-points by at most 3% (but one bare face's by 7%), and a deeper and finer relaxation by at most 6%. Cells 1.5 times as wide moved it by at most 3% for four rough faces and by +13% for an oxidised one, and raised four lone adsorbates' cross-sections by 0 to 23%. A smearing of 0.2 eV can itself change a face's reflections. Quantum wave packets, in tight-binding models fitted to DFT, were run on wide unrelaxed films 4 to 10 nm thick, with a lifetime of 15 fs. Their rise over the bulk's resistivity was the following multiple of this model's for the same finite film: 1.07 to 1.4 for rough Cu(111) and Cu(100), 1.4 to 1.6 for rough Rh(111), 1.6 to 2.4 for rough Mo(100), 0.8 to 0.9 for flat Cu(111), 1.2 to 1.3 for flat Rh(111), and 1.6 to 1.9 for flat Mo(100). On flat Cu(100) they gave a rise of 2 to 4%, where this model gives under 0.5%."], "members": [{"member": "W(110)", "r²SCAN": 9.03, "PBEsol": 8.71, "LAK": 10.09, "PBEsol+SOC": 10.31}, {"member": "W(100)"}]}]}